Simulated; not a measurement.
{"formula": "CaMn2Si2C", "space_group": "P4/mmm", "property": "magnetic ground state among collinear orders", "method": {"name": "r²SCAN", "program": "dft", "known_error": "On metals of V to Ni other than oxides and halides in our tests, it told rightly whether a magnet has a net moment or is an antiferromagnet in 82 of 96, made strong magnets' net moments 14% too large on average, and gave moments to 13 of 22 that have no magnetic order. Its competing phases and elements may have used any of our builds. Put on one zero, their energies agreed within 0.13 meV per atom in nine of ten, but about one magnetic run in fifty ended in another state."}, "notes": ["The moments are spins alone, and a site's is that within a sphere whose radius is about 0.4 of its atom's shortest bond.", "Plain r²SCAN's moments in the antiferromagnetic metals that we tested were about right where the measured ones are large, but 1 to 2 μB too high where those are about 2 μB or less. Plain r²SCAN also gives moments, small or large, to many metals that have no magnetic order."], "caution": "Some of these results are doubtful; see the notes after them.", "values": {"magnetic_order": "antiferromagnetic", "kind_of_order_is_decided_in_this_method": true, "net_moment_μB_per_formula_unit": 0.0, "site_moments_μB": {"Mn": [2.49, -2.49], "Si": [0.09, -0.09], "C": [0.34, -0.34]}, "list_of_orders": [{"order": "the ground state's order (spins opposed in none of the Mn–Mn pairs at 2.80 Å and all at 5.31 Å)", "energy_meV_per_magnetic_atom": -31}, {"order": "spins opposed in half of the Mn–Mn pairs at 2.80 Å and none at 5.31 Å", "energy_meV_per_magnetic_atom": -16.0}, {"order": "parallel spins", "energy_meV_per_magnetic_atom": 0}, {"order": "spins opposed in half of the Mn–Mn pairs at 2.80 Å and all at 5.31 Å", "energy_meV_per_magnetic_atom": 2.1}, {"order": "spins opposed in all of the Mn–Mn pairs at 2.80 Å and all at 5.31 Å", "energy_meV_per_magnetic_atom": 99}]}, "structure": {"cell": {"a": 3.993, "c": 5.393}, "sites": [["Ca", "1a", 0, 0, 0], ["Mn", "2e", 0, 0.5, 0.5], ["Si", "2h", 0.5, 0.5, 0.224], ["C", "1b", 0, 0, 0.5]], "relaxed_in": "r²SCAN", "starting_structure": "a calculated one, made by putting other elements into a structure from the Materials Project or the Crystallography Open Database and relaxing it with the learned potential PET-OMat"}, "ground_state": {"method": "r²SCAN", "program": "dft", "energy_above_hull_meV_per_atom": 139}, "notes_on_the_results": {"notes": ["By their coarse meshes of k-points, the list's energies can be several meV off.", "Spins are parallel out to 3.99 Å, and opposed in all of the Mn–Mn pairs at 5.39 Å and in none at 5.65 Å. The spins form alternating (001) layers, 5.4 Å apart.", "This is the lowest state found from 21 collinear starts. The list's distances and energies, per Mn, are from rougher runs with fewer k-points, on one structure close to the final one. With the two compared states relaxed and with the full k-points, this state lies 31 meV per Mn below parallel spins. The list leaves out further states, from +100 up."]}}